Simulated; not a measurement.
{"formula": "RbFe(SeO4)2", "space_group": "P321", "property": "lattice thermal conductivity", "of": {"temperature_K": 300}, "method": {"name": "harmonic phonons by finite displacements in r²SCAN+U", "program": "Our DFT code for the forces and phonopy 4.13 for the interpolation, with our own scripts for the force constants and sums", "known_error": "In our tests of r²SCAN, 11 of 136 crystals with a measured structure had an imaginary mode, and in 7 crystals whose lowest mode was at 20i to 73i cm⁻¹, VASP's lay within 9 cm⁻¹ of it."}, "notes": ["The remaining notes are on the crystal's structure and ground state.", "A real form can lie above another if it is made at high pressure or temperature. DFT can also misrank two forms, as r²SCAN puts rutile above anatase, and hcp Co above bcc.", "In our tests on oxides, the gap in r²SCAN with a U missed measured ones by 0.5 eV on average, and was about as often too wide as too narrow.", "r²SCAN+U can choose the wrong magnetic order, or give one to a crystal that really has none."], "caution": "Some of these results are doubtful; see the notes after them.", "structure": {"cell": {"a": 5.11, "c": 8.518}, "sites": [["Rb", "1a", 0, 0, 0], ["Fe", "1b", 0, 0, 0.5], ["Se", "2d", "1/3", "2/3", 0.2847], ["O", "2d", "1/3", "2/3", 0.095], ["O", "6g", 0.0699, 0.7384, 0.3478]], "relaxed_in": "r²SCAN+U (U = 2.5 eV on Fe)", "starting_structure": "a calculated one from the Materials Project"}, "values": {"conductivity_W_per_m_K": null}, "ground_state": {"method": "r²SCAN+U", "program": "our DFT code", "energy_above_hull_meV_per_atom": 48, "magnetic_order": "ferromagnetic", "kind_of_order_is_decided_in_this_method": false}, "notes_on_the_results": {"notes": ["No conductivity was calculated, since the Boltzmann equation needs every phonon to be real.", "There are imaginary modes at 4 of the 4 wavevectors that were calculated. The lowest calculated mode is 64i cm⁻¹ at A. It has 83% of its kinetic energy on O and 14% on Se. O moves furthest. So the crystal would distort at 0 K, unless zero-point motion prevents it. Heat can make such a structure stable, which harmonic phonons can't show.", "The remaining notes are on the crystal's structure and ground state.", "The crystal lies 48 meV per atom above another structure of this formula, one from Alexandria in space group R-3.", "The magnetic order is undecided, since the lowest states are too close to rank with confidence."]}, "run_times": {"this_property": ["Our DFT code, r²SCAN+U single point (12 atoms, 144 k-points, spin-polarised): 30 s on 4 vCPUs (AMD EPYC).", "Our DFT code, r²SCAN+U single point, 57 runs (spin-polarised): from 14 s (12 atoms, 144 k-points) to 48 s (24 atoms, 72 k-points) on 16 vCPUs (AMD EPYC), summing to 31 min.", "Our DFT code, PBEsol+U single point, 2 runs (12 atoms, spin-polarised): 13 s (75 k-points) and 24 s (243 k-points) on 4 vCPUs (AMD EPYC).", "Our DFT code, PBEsol+U relaxation (12 atoms, 75 k-points, spin-polarised, 8 steps): 31 s on 4 vCPUs (AMD EPYC).", "Our DFT code, PBEsol+U single point with band energies (12 atoms, 243 k-points, bands at 65 k-points, spin-polarised): 13 s on 16 vCPUs (AMD EPYC).", "Our DFT code, PBEsol+U single point with band energies (12 atoms, 243 k-points, bands at 42 k-points, spin-polarised): 33 s on 4 vCPUs (AMD EPYC).", "Our DFT code, PBEsol+U DFPT permittivity and Born charges with their ground state (12 atoms, 108 k-points, further k-points of its own for the field's response, spin-polarised): 24 s on 16 vCPUs (AMD EPYC).", "phonopy, phonon spectrum and thermal properties from given force constants (12 atoms): 3 s on 4 vCPUs (AMD EPYC).", "phonopy, phonon density of states from given force constants (12 atoms): 2 s on 4 vCPUs (AMD EPYC).", "Together these used 8.6 vCPU-hours."]}}